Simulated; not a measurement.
{"formula": "UB2", "space_group": "P6/mmm", "property": "electric field gradients and quadrupole couplings", "method": {"name": "r²SCAN", "program": "dft", "known_error": "In our tests on 74 crystals, none a known magnet or with a U, 83 quadrupole couplings lay typically 10% from the measured ones, but small ones can be far off, and in four salts with nearly degenerate d orbitals Fe's Mössbauer splittings were mostly 1.6 to 3 times too large."}, "notes": ["The gradients are for atoms at rest. Vzz is the tensor's principal value of largest size. A coupling is the size of eQVzz/h, for the isotope's tabulated quadrupole moment Q (Stone, IAEA, INDC(NDS)-0833, 2021).", "Spin–orbit coupling is left out, which can move the gradients at and beside U. In our tests it moved some heavy elements' by next to nothing, and Bi's in Bi₂Se₃ by over half.", "The gradients are those of the magnetic state, whose order, uneven filling of the orbitals or slight distortion can give a site a gradient or an asymmetry that the structure's symmetry forbids. Where it makes a site's atoms differ, the largest is given. An NQR line leaves out the hyperfine field of that order, which would split it.", "The remaining notes are on the crystal's structure and ground state.", "A partly filled 5f shell has several states in r²SCAN, and a calculation can end in one that is up to 0.1 eV per atom above the lowest, with another gap and another ranking of the magnetic orders. In our tests, r²SCAN's volumes for metals with moments on uranium ran from 4% too small to 7% too large.", "DFT can miss strong correlation in the 5f bands of uranium, so the real states at the Fermi level may be quite different.", "r²SCAN can give a metal moments that are too large, or that the real one lacks, and can choose the wrong order."], "caution": "The crystal's structure or ground state is in some doubt; see the notes after the results.", "values": {"sites": {"U": {"Vzz_1e21_V_per_m2": null}, "B": {"Vzz_1e21_V_per_m2": 0.43, "asymmetry": 0.0, "Vzz_axis": "along c", "isotope": "11B", "quadrupole_coupling_size_MHz": 0.426, "highest_NQR_line_MHz": 0.213}}}, "structure": {"cell": {"a": 3.086, "c": 4.054}, "sites": [["U", "1a", 0, 0, 0], ["B", "2d", "1/3", "2/3", 0.5]], "relaxed_in": "r²SCAN", "starting_structure": "a measured one from the Crystallography Open Database"}, "ground_state": {"method": "r²SCAN", "program": "dft", "energy_above_hull_meV_per_atom": 0, "magnetic_order": "ferromagnetic", "kind_of_order_is_decided_in_this_method": false}, "notes_on_the_results": {"notes": ["In 10²¹ V/m², Vzz comes out as −67.5 (asymmetry 0.00) at U. That isn't given as a value, since the f shell may be partly filled, and this calculation can't be relied on for which of its orbitals are filled.", "By Löwdin's projections, B's p orbital along the axis of Vzz holds 0.77 electrons, and the two across it 0.81 each on average. These counts move charge from anions to cations, so they compare only between sites with like neighbours, and to about 0.03 electron. In our tests an imbalance of under 0.2 electron followed the gradient poorly.", "The remaining notes are on the crystal's structure and ground state.", "The ground state's moments on uranium are the spins alone, without the orbital moments that spin–orbit coupling brings. The real moments on uranium, and their order, may be quite different, and in many such metals they vanish.", "The magnetic order is undecided, since the lowest states are too close to rank with confidence.", "Spin–orbit coupling takes the ground state's density of states at the Fermi level from 0.66 to 0.96 per eV per atom. So large a change may come from a sharp peak, and is then unreliable."]}, "run_times": {"this_property": ["r²SCAN single point with electric field gradients (3 atoms, 36,288 k-points, spin-polarised): 38 s on 16 vCPUs (AMD EPYC).", "r²SCAN single point with electric field gradients (3 atoms, 13,520 k-points, spin-polarised): 59 s on 4 vCPUs (AMD EPYC).", "r²SCAN single point (3 atoms, 7,744 k-points, spin-polarised): 38 s on 4 vCPUs (AMD EPYC).", "Together these used 17 vCPU-minutes."]}}